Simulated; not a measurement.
{"formula": "Ho5In3", "space_group": "I4/mcm", "property": "plasma frequency and Fermi velocity", "method": {"name": "r²SCAN", "program": "Our DFT code and BoltzTraP2 26.3.1", "known_error": "In our tests on 28 metals, its plasma frequencies missed the measured ones by 13% in the median and were mostly too high, most of all in the magnets Fe and FeSn, at 1.7 and 2.6 times the measured."}, "notes": ["BoltzTraP2 interpolated the bands from 828 irreducible k-points. The sums over the Fermi surface are at 300 K, without spin–orbit coupling. The plasma frequency is Drude's, unscreened. All electrons are taken to have one mean free path λ, which isn't calculated. Correlations that make electrons heavier are left out.", "The remaining notes are on the crystal's structure and ground state.", "Ho is calculated as trivalent, with its 4f electrons held in the core, so their moment and levels are left out. Its PAW file is pslibrary's, regenerated with an added f projector that was set by agreement with VASP."], "structure": {"cell": {"a": 12.127, "c": 5.977}, "sites": [["Ho", "4b", 0, 0.5, 0.25], ["Ho", "16k", 0.0828, 0.2187, 0], ["In", "4a", 0, 0, 0.25], ["In", "8h", 0.1612, 0.6612, 0]], "relaxed_in": "r²SCAN", "starting_structure": "a calculated one from the Materials Project"}, "values": {"plasma_frequency_eV": 2.36, "rms_fermi_velocity_1e5_m_per_s": 2.9, "resistivity_times_mean_free_path_1e-16_ohm_m2": 27.7, "lowest_plasma_frequency_eV": 1.8, "highest_plasma_frequency_eV": 3.21, "resistivity_times_mean_free_path_along_best_axis_1e-16_ohm_m2": 15.9, "resistivity_times_mean_free_path_along_worst_axis_1e-16_ohm_m2": 43.8}, "ground_state": {"method": "r²SCAN", "program": "our DFT code", "energy_above_hull_meV_per_atom": 0, "magnetic_order_without_4f_moments": "none"}, "notes_on_the_results": {"notes": ["The plasma frequency is 1.80 eV in the ab plane and 3.21 along c, with a root mean square of 2.36. On their own k-mesh, these sums have 0.70 states per eV and atom at the Fermi level.", "The resistivity times λ is 43.8 × 10⁻¹⁶ Ω m² in the ab plane and 15.9 along c, with a harmonic mean of 27.7."]}, "run_times": {"this_property": ["Our DFT code, r²SCAN single point with band energies, 9 runs (16 atoms, 160 k-points): from 13 s (bands at 26 k-points) to 62 s (bands at 828 k-points) on 16 vCPUs (AMD EPYC), summing to 5.5 min.", "BoltzTraP2, band interpolation and Boltzmann transport, 5 runs (16 atoms, 9 bands): from 4 s (26 irreducible k-points) to 13 s (828 irreducible k-points) on 4 vCPUs (AMD EPYC), summing to 35 s.", "Together these used 90 vCPU-minutes."]}}